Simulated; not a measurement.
{"formula": "YbCo5P3", "space_group": "Pnma", "property": "Bader charges", "method": {"name": "r²SCAN, with Bader's analysis of the density", "program": "our DFT code", "known_error": "In our tests on over 100 crystals, our DFT code's and VASP's mean charges of an element differed by 0.01 e in the median, and by about 0.3 e at most, in perchlorates, where our DFT code's match a calculation with all the electrons."}, "notes": ["Sites are numbered by element in the order of the structure's list, and are given only where an element's atoms differ by 0.05 e or more.", "A Bader charge is not an oxidation state: in a salt it's usually smaller, and in an alloy it also counts how the atoms share the space.", "Our own script averages the atoms' charges, and gives any maximum of the density on a bond between two like atoms of a non-metal or metalloid to those atoms.", "Electrons between the atoms, as in an electride, count as an atom's unless the density has a maximum there.", "The values leave out spin–orbit coupling.", "The remaining notes are on the crystal's structure and ground state.", "r²SCAN binds trivalent Yb too weakly, by about 0.6 eV for each Yb atom beyond its usual error, and divalent YbCl₂ by 0.4, in our tests against measurement. It also puts Yb's filled 4f levels too high, which narrows the gap of a compound of divalent Yb or closes it.", "r²SCAN can give a metal moments that are too large, or that the real one lacks, and can choose the wrong order."], "caution": "The crystal's structure or ground state is in some doubt; see the notes after the results.", "structure": {"cell": {"a": 11.65, "b": 3.62, "c": 10.139}, "sites": [["Yb", "4c", 0.2027, 0.25, 0.0824], ["Co", "4c", 0.1745, 0.25, 0.7799], ["Co", "4c", 0.198, 0.25, 0.3808], ["Co", "4c", 0.4337, 0.25, 0.9656], ["Co", "4c", 0.4875, 0.25, 0.595], ["Co", "4c", 0.4868, 0.25, 0.2086], ["P", "4c", 0.1149, 0.25, 0.5799], ["P", "4c", 0.3656, 0.25, 0.7686], ["P", "4c", 0.3914, 0.25, 0.3994]], "relaxed_in": "r²SCAN", "starting_structure": "a calculated one from the Materials Project"}, "values": {"mean_charges_e": {"Yb": 1.47, "Co": 0.12, "P": -0.68}, "charges_of_unlike_sites_e": {"Co1": 0.07, "Co2": 0.04, "Co3": 0.03, "Co4": 0.05, "Co5": 0.4, "P1": -0.61, "P2": -0.71, "P3": -0.74}, "mean_basin_volumes_Å3": {"Yb": 12.9, "Co": 10.4, "P": 14.0}}, "ground_state": {"method": "r²SCAN", "program": "our DFT code", "energy_above_hull_meV_per_atom": 0, "magnetic_order": "ferromagnetic"}, "notes_on_the_results": {"notes": ["The remaining notes are on the crystal's structure and ground state.", "Spin–orbit coupling takes the ground state's density of states at the Fermi level from 0.58 to 0.78 per eV per atom. So large a change may come from a sharp peak, and is then unreliable."]}, "run_times": {"this_property": ["Our DFT code, r²SCAN single point with Bader charges (36 atoms, 240 k-points, spin-polarised): 20 min on 32 vCPUs (Intel Xeon)."]}}